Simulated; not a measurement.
{"reaction": "[RuO(OH)₄] + H₂O + 2 H⁺ + 2 e⁻ ⇌ [Ru(OH)₄(H₂O)₂]", "what": "Reduction of Ru(VI) with only water's ligands, at a net charge of 0, to Ru(IV), with a proton for each electron", "about": "An equilibrium in water at 25 °C and infinite dilution, of the sort that decides what wet etches, cleans and polishes dissolve and keep in solution. A complex here has one central atom, and is given in its lowest form found, with whatever number of bound waters that has. Ions and ligands are crossed to fill series, so many of these species would really precipitate, polymerise or react further, or form too slowly to be seen, and none of that is considered.", "series": ["Reduction of M(VI) with only water's ligands, at a net charge of 0, to M(IV), with a proton for each electron", "Reduction of Ru(VI) with only water's ligands, at a net charge of q, to Ru(IV), with a proton for each electron"], "method": {"solvent": "There are two models of the water, both inside a continuum. The fuller one gives each solute 12 explicit outer waters, beyond any that are bound to its centre. The other has no outer waters. The continuum has no hydrogen bonds, and hydrates small or highly charged ions too weakly, so without outer waters a reaction that neutralises charge is often too favourable by many powers of ten.", "structures": "The learned potential OrbMol-v2, with a cheap continuum and corrections from DFT, searched the number of bound waters, the donors, the protons' places, the shape and the conformation. The lowest forms were then relaxed in B3LYP-D4 by PySCF, in C-PCM water with SMD's radii, with def2-SVP on H to F, def2-TZVP on heavier atoms (less the main groups' f functions), and diffuse functions on N, chalcogens and halogens. They were ranked by their free energy in ωB97M-V, the main method, less 8 kJ/mol for each bound water, which is our estimate of its gain from outer waters. The lowest was given outer waters, as were any close second and any likely form with one or two more bound waters, which may last only among outer ones. The lowest of those was then taken, by that method and the potential's vibrations, or by DFT's own where those were in doubt. It's used in every method. The model with no outer waters uses the form from which that cluster was begun, which needn't be its own lowest. Except under its clusters, a species is described below as it is with no outer waters.", "outer_waters": "The learned potential searched about 250 arrangements of the outer waters on that form, and B3LYP-D4 relaxed the whole of the likeliest cluster in which the solute keeps its protons and ligands. Its vibrations are from one-sided differences of DFT's forces, less the potential's estimate of their anharmonic error. A solute X has the chemical potential of X(H₂O)₁₂, less that of (H₂O)₁₂ at a twelfth of the liquid's concentration. One minimum so stands for the liquid's many arrangements. Bound waters may come off as it relaxes, which leaves more than 12 outer ones, and those further ones are subtracted at water's own chemical potential. The solute's conformation isn't searched again among the waters, so it may keep an inner hydrogen bond that they would really open. A free ligand, or an ion with only water's ligands, usually has the mean of two or three independent searches. Any CCSD(T) value with outer waters is ωB97M-V's, plus what CCSD(T) changes in the reaction without them, in which each proton is for this counted as H₃O⁺ less H₂O. There is none if a species has another form among the waters.", "free_energies": "All methods share the terms for nuclear motion: a rigid rotor with B3LYP-D4's unscaled harmonic vibrations, from differences of its forces, with Grimme's free-rotor entropy for modes under about 100 cm⁻¹. Small imaginary wavenumbers, which waters' nearly free turns often give, count as real. The terms include the spin's multiplicity and the symmetry number, which for a complex and its clusters is that of its donors on the nearest ideal polyhedron, halved if it's chiral and its ligand isn't. A linear complex has the whole molecule's, if that is larger. Other forms, conformers and orbital degeneracy aren't counted. Solutes are at 1 mol/L, and water is the pure liquid.", "stand_ins": "So it searched again, with a closed-shell element standing in for the centre, for the outer waters of [RuO(OH)₄]. DFT relaxed both results with the real element, and the second was taken if it was clearly lower or a new form.", "energies": "Final energies are single points by PySCF, in the def2-TZVPD basis with density fitting, in SMD's continuum of water at 25 °C, with SMD18's radii for Br and I and at least 2 Å for each metal. Elements past Kr have def2's scalar-relativistic core potentials, and there is no other relativity, no spin–orbit coupling and no counterpoise correction. The second continuum is C-PCM, with 1.2 times the van der Waals radii (1.32 Å for H, and at least 2.4 Å for metals) and no surface tensions. The values in a vacuum are on the same structures. There most ions with two or more negative charges don't bind their last electrons, which only the basis holds in. Open shells are unrestricted. Several fillings of the centre's open shell were tried where its levels lie close. ", "water": "With outer waters, a water molecule's chemical potential is the step from (H₂O)₁₂ to (H₂O)₁₃, by the means of about 16 searches of each. Without them, it's that of one molecule in the continuum, at 55.34 mol/L.", "electrons": "The electron is at the standard hydrogen electrode, with H₂ gas at 1 bar calculated in the same method.", "properties": "Charges, spins and Wiberg's bond orders are of ωB97M-V's orbitals in SMD, in intrinsic atomic orbitals that are built on the free atoms' Hartree–Fock orbitals. The frontier levels are that calculation's too, where the lowest empty one is often a diffuse state, and the dipole is about the centre of mass.", "tests": "Of 464 species that were searched again with twice the starts, 13 came out over 14 kJ/mol lower with outer waters, which is 2.5 powers of ten in a constant, and 13 as much higher. The largest fall was 25 kJ/mol. Of 925 searches of outer waters on ions that had several, 1 ended over 25 kJ/mol above their middle one, or the lower of two. Such a stray is left out, but wouldn't be noticed in a complex with a ligand, which nearly always has only one. In 189 reactions with no outer waters, ωB97M-V/def2-QZVPPD was 2.9 kJ/mol from the main method on average (4.2% of their free energies' mean size). In 189 reactions with no outer waters, ωB97M-V by Psi4 was 0.9 kJ/mol from the main method on average (1.3% of their free energies' mean size).", "runs": "The runs below include those on rival forms, whose warnings needn't apply to the forms that are used."}, "doubts": ["Some of these results are doubtful; see the notes after them."], "results": [{"model": "with 12 outer waters", "equation": "[RuO(OH)₄] + H₂O + 2 H⁺ + 2 e⁻ ⇌ [Ru(OH)₄(H₂O)₂]", "known_error": "Against 76 potentials that were measured, or follow from measured constants, ωB97M-V's values with 12 outer waters were 0.20 V off on average (34% of their mean size), with a mean error of +0.12. The other methods' average misses were: PBE0-D3(BJ) 0.19, r²SCAN-D4 0.31, CCSD(T) 0.08 (on 12). Between like-charged cases that differ only in the ion or the ligand, the 104 changes were off by 35% of their measured mean size, and 96% of the 83 of 0.2 V or more had the right sign. Within one oxidation state, the 46 changes were off by 14% of their measured mean size, and 100% of the 35 of 0.2 V or more had the right sign. The check of ωB97M-V, whose marks were 0.3 V, 50% and 85%, was passed. For the 4 with this case's charges, the mean error was +0.08. For the 47 with only water's ligands, the mean error was +0.14, with a standard deviation of 0.27. Too few have this ion to give an error for those.", "scatter": "Independent searches of one solute's outer waters scatter by about 6 kJ/mol, which here is a standard deviation of about 0.03 in the value.", "standard potential against the hydrogen electrode, in V": {"ωB97M-V": 1.45, "PBE0-D3(BJ)": 1.23, "r²SCAN-D4": 0.89}, "agreement": "The 3 methods agree in sign, and span 0.56, or 39% of ωB97M-V's value. They share the structures and the model of the water, whose errors aren't in that spread."}, {"model": "with no outer waters", "equation": "[RuO(OH)₄] + H₂O + 2 H⁺ + 2 e⁻ ⇌ [Ru(OH)₄(H₂O)₂]", "known_error": "Against 76 potentials that were measured, or follow from measured constants, ωB97M-V's values with no outer waters were 0.47 V off on average (83% of their mean size), with a mean error of +0.43. The other methods' average misses were: PBE0-D3(BJ) 0.36, r²SCAN-D4 0.27, LC-ωPBE-D3(BJ) 0.44, CCSD(T) 0.29 (on 12). Between like-charged cases that differ only in the ion or the ligand, the 104 changes were off by 29% of their measured mean size, and 99% of the 83 of 0.2 V or more had the right sign. Within one oxidation state, the 46 changes were off by 18% of their measured mean size, and 100% of the 35 of 0.2 V or more had the right sign. The check of ωB97M-V, whose marks were 0.3 V, 50% and 85%, was missed. For the 4 with this case's charges, the mean error was +0.25. For the 47 with only water's ligands, the mean error was +0.43, with a standard deviation of 0.37. Too few have this ion to give an error for those.", "standard potential against the hydrogen electrode, in V": {"ωB97M-V": 1.1, "PBE0-D3(BJ)": 0.88, "r²SCAN-D4": 0.54, "LC-ωPBE-D3(BJ)": 1.12}, "agreement": "The 4 methods agree in sign, and span 0.58, or 53% of ωB97M-V's value. They share the structures and the model of the water, whose errors aren't in that spread.", "in_another_continuum": {"ωB97M-V in C-PCM": 1.02}}], "change_per_unit_of_pH_V": -0.059, "free_energy's_parts_kJ_per_mol, with H₂ as the reductant": {"ωB97M-V energy in a vacuum": -198.8, "ωB97M-V SMD solvation": -87.8, "B3LYP-D4 nuclear motion, with spin and symmetry": 73.4, "total with no outer waters": -213.2, "ωB97M-V change to the model with outer waters": -65.7, "total with 12 outer waters": -279.0}, "species": [{"species": "[RuO(OH)₄]", "spin": "singlet", "spins_tried": ["triplet", "singlet"], "coordination_number": 5, "shape": "distorted square pyramidal", "bonds_to_the_centre": [{"donor": "O", "B3LYP-D4_lengths_Å": [1.636], "ωB97M-V_bond_orders": [1.68]}, {"donor": "OH", "B3LYP-D4_lengths_Å": [1.892, 1.893, 1.893, 1.893], "ωB97M-V_bond_orders": [0.7, 0.7, 0.7, 0.7]}], "ωB97M-V_charges_e": {"Ru": 1.88, "OH, on average": -0.37, "O": -0.41}, "most_positive_proton": {"on": "O", "ωB97M-V_charge_e": 0.408, "B3LYP-D4_bond_length_Å": 0.976}, "ωB97M-V_levels_eV": {"highest filled": -11.274, "lowest empty": -1.442}, "ωB97M-V_dipole_D": 0.6, "ωB97M-V_SMD_solvation_energy_kJ_per_mol": -49.8, "B3LYP-D4_zero_point_energy_kJ_per_mol": 158.2, "symmetry_number": 4, "searched": {"relaxations by the learned potential": 660, "constitutions ranked by DFT": 39, "forms that DFT began to relax": 20}, "other_forms": [{"form": "[RuO₂(OH)₂(H₂O)]", "spin": "triplet", "shape": "trigonal bipyramidal", "donors": {"O": 2, "OH": 2, "H₂O": 1}, "free_energy_above_it_with_no_outer_waters_kJ_per_mol": {"ωB97M-V": 28.6, "PBE0-D3(BJ)": 22.5, "r²SCAN-D4": 25.8, "LC-ωPBE-D3(BJ)": 19.2}}], "B3LYP-D4_harmonic_wavenumbers_cm⁻¹": "113 265 269 271 310 340 342 505 519 521 562 595 641 642 665 992 1010 1024 1026 1041 3695 3696 3699 3700", "B3LYP-D4_atoms_Å": "Ru 0.000 0.000 0.000; O -1.298 0.203 -1.363; O 1.033 -0.727 -1.409; O 0.833 -1.367 1.011; O -1.505 -0.455 1.052; O 0.584 1.463 0.442; H -2.186 0.231 -0.957; H -1.214 -1.005 1.805; H 1.589 -1.723 0.506; H 0.610 -0.507 -2.261", "forms_compared_with_outer_waters": {"about": "Each is from its own search, and as DFT left it. Their free energies are by ωB97M-V and the learned potential's vibrations, and are unsure by about 10 kJ/mol. ", "forms": [{"form": "[RuO(OH)₄]", "spin": "singlet", "shape": "square pyramidal", "donors": {"OH": 4, "O": 1}, "free_energy_kJ_per_mol": 0}, {"form": "[RuO₂(OH)₂(H₂O)]", "spin": "triplet", "shape": "trigonal bipyramidal", "donors": {"O": 2, "OH": 2, "H₂O": 1}, "free_energy_kJ_per_mol": 9}]}, "its_clusters_with_outer_waters": [{"hydrogen_bonds_given_to_the_outer_waters": 3, "hydrogen_bonds_taken_from_them": 4, "ωB97M-V_charge_on_them_e": 0.06, "B3LYP-D4_bonds_to_the_centre_Å": {"O": [1.637], "OH": [1.889, 1.89, 1.891, 1.909]}, "ωB97M-V_chemical_potential_less_that_with_no_outer_waters_kJ_per_mol": 18.0}, {"hydrogen_bonds_given_to_the_outer_waters": 4, "hydrogen_bonds_taken_from_them": 5, "ωB97M-V_charge_on_them_e": 0.05, "B3LYP-D4_bonds_to_the_centre_Å": {"O": [1.636], "OH": [1.89, 1.891, 1.895, 1.902]}, "ωB97M-V_chemical_potential_less_that_with_no_outer_waters_kJ_per_mol": 11.6}, {"hydrogen_bonds_given_to_the_outer_waters": 3, "hydrogen_bonds_taken_from_them": 5, "ωB97M-V_charge_on_them_e": 0.02, "B3LYP-D4_bonds_to_the_centre_Å": {"O": [1.636], "OH": [1.887, 1.889, 1.899, 1.905]}, "ωB97M-V_chemical_potential_less_that_with_no_outer_waters_kJ_per_mol": 22.0}], "the_first_cluster's_B3LYP-D4_atoms_Å": "Ru 0.000 0.000 0.000; O -1.281 0.586 -1.260; O 1.108 -0.157 -1.525; O 0.828 -1.615 0.526; O -1.513 -0.800 0.846; O 0.534 1.249 0.914; H -2.210 0.569 -0.890; H -1.180 -1.502 1.436; H 1.657 -1.819 0.007; H 0.798 0.453 -2.254; O 0.677 -2.247 -3.379; H 0.974 -1.633 -2.673; H -0.302 -2.107 -3.378; O 1.314 -0.532 -5.454; H 1.104 -1.246 -4.804; H 0.702 -0.674 -6.192; O -4.714 -0.796 -2.821; H -3.797 -1.001 -3.108; H -5.009 -1.625 -2.370; O -3.906 0.697 -0.639; H -4.145 0.185 0.149; H -4.274 0.180 -1.399; O -0.327 -4.167 0.055; H 0.263 -4.415 -0.691; H 0.036 -3.305 0.350; O 0.615 1.434 -3.661; H 0.817 0.797 -4.390; H -0.327 1.642 -3.762; O -6.396 0.001 -4.861; H -5.779 -0.316 -4.158; H -6.211 -0.568 -5.623; O -5.248 -3.079 -1.372; H -5.434 -3.879 -1.887; H -4.297 -3.151 -1.115; O 1.492 -4.445 -2.041; H 1.776 -5.192 -2.589; H 1.156 -3.748 -2.662; O -1.965 -1.501 -3.087; H -2.184 -2.100 -2.331; H -1.659 -0.690 -2.628; O -2.582 -2.874 -0.794; H -1.835 -3.475 -0.544; H -2.418 -2.077 -0.249; O 3.049 -2.630 -0.636; H 3.505 -2.078 -1.290; H 2.623 -3.346 -1.164"}, {"species": "[Ru(OH)₄(H₂O)₂]", "spin": "triplet", "spins_tried": ["triplet", "singlet"], "ωB97M-V_⟨S²⟩": 2.009, "coordination_number": 6, "shape": "octahedral", "opposite_each_other": ["H₂O and OH", "H₂O and OH", "OH and OH"], "bonds_to_the_centre": [{"donor": "OH", "B3LYP-D4_lengths_Å": [1.929, 1.934, 1.95, 1.952], "ωB97M-V_bond_orders": [0.72, 0.7, 0.64, 0.62]}, {"donor": "H₂O", "B3LYP-D4_lengths_Å": [2.162, 2.179], "ωB97M-V_bond_orders": [0.24, 0.23]}], "ωB97M-V_charges_e": {"Ru": 1.66, "OH, on average": -0.5, "H₂O, on average": 0.17}, "ωB97M-V_spin_on_the_centre": 1.62, "most_positive_proton": {"on": "O", "ωB97M-V_charge_e": 0.441, "B3LYP-D4_bond_length_Å": 0.972}, "ωB97M-V_levels_eV": {"highest filled": -9.593, "lowest empty": -0.676}, "ωB97M-V_dipole_D": 7.55, "ωB97M-V_SMD_solvation_energy_kJ_per_mol": -168.4, "B3LYP-D4_zero_point_energy_kJ_per_mol": 272.6, "symmetry_number": 2, "searched": {"relaxations by the learned potential": 660, "constitutions ranked by DFT": 35, "forms that DFT began to relax": 18}, "other_forms": [{"form": "[Ru(OH)₄(H₂O)]", "spin": "singlet", "shape": "trigonal bipyramidal", "donors": {"OH": 4, "H₂O": 1}, "free_energy_above_it_with_no_outer_waters_kJ_per_mol": {"ωB97M-V": -3.7, "PBE0-D3(BJ)": -0.7, "r²SCAN-D4": 13.5, "LC-ωPBE-D3(BJ)": 5.0}}, {"form": "[Ru(OH)₄(H₂O)₂]", "spin": "singlet", "shape": "octahedral", "donors": {"OH": 4, "H₂O": 2}, "free_energy_above_it_with_no_outer_waters_kJ_per_mol": {"ωB97M-V": 23.1, "PBE0-D3(BJ)": 33.4, "r²SCAN-D4": 35.5, "LC-ωPBE-D3(BJ)": 38.4}}], "B3LYP-D4_harmonic_wavenumbers_cm⁻¹": "72 144 150 158 173 186 194 210 220 242 244 259 278 344 345 358 391 517 525 532 569 582 614 705 723 782 794 969 1042 1583 1586 3720 3729 3736 3755 3768 3769 3794 3803", "B3LYP-D4_atoms_Å": "Ru 0.000 0.000 0.000; O 0.219 -0.284 -1.901; O -0.258 0.509 2.085; O 1.196 -1.443 0.544; O -1.458 1.264 -0.281; O 1.433 1.289 -0.080; O -1.536 -1.532 0.205; H -0.392 -0.972 -2.211; H -1.162 -2.372 0.525; H -0.619 -0.210 2.632; H 1.730 1.373 -1.003; H -1.634 1.404 -1.226; H 0.565 0.786 2.522; H 2.129 -1.179 0.498; H -1.985 -1.751 -0.630", "forms_compared_with_outer_waters": {"about": "Each is from its own search, and as DFT left it. Their free energies are by ωB97M-V and the learned potential's vibrations, and are unsure by about 10 kJ/mol. ", "forms": [{"form": "[Ru(OH)₄(H₂O)₂]", "spin": "triplet", "shape": "octahedral", "donors": {"OH": 4, "H₂O": 2}, "free_energy_kJ_per_mol": 0}, {"form": "[Ru(OH)₄(H₂O)]", "spin": "singlet", "shape": "trigonal bipyramidal", "donors": {"OH": 4, "H₂O": 1}, "free_energy_kJ_per_mol": 35}]}, "its_clusters_with_outer_waters": [{"hydrogen_bonds_given_to_the_outer_waters": 7, "hydrogen_bonds_taken_from_them": 6, "ωB97M-V_charge_on_them_e": -0.02, "B3LYP-D4_bonds_to_the_centre_Å": {"OH": [1.943, 1.949, 1.969, 1.976], "H₂O": [2.1, 2.101]}, "ωB97M-V_chemical_potential_less_that_with_no_outer_waters_kJ_per_mol": -36.6}, {"hydrogen_bonds_given_to_the_outer_waters": 7, "hydrogen_bonds_taken_from_them": 7, "ωB97M-V_charge_on_them_e": -0.07, "B3LYP-D4_bonds_to_the_centre_Å": {"OH": [1.931, 1.963, 1.969, 1.979], "H₂O": [2.084, 2.101]}, "ωB97M-V_chemical_potential_less_that_with_no_outer_waters_kJ_per_mol": -42.4}], "the_first_cluster's_B3LYP-D4_atoms_Å": "Ru 0.000 0.000 0.000; O 0.025 0.120 -1.965; O -0.073 -0.010 2.100; O 1.621 -1.126 0.082; O -1.697 0.956 0.061; O 1.072 1.615 0.137; O -1.043 -1.820 -0.095; H -0.517 -0.596 -2.357; H -1.762 -1.992 0.575; H -0.141 -0.917 2.535; H 1.377 1.969 -0.725; H -1.785 1.623 -0.642; H 0.696 0.477 2.493; H 2.374 -0.624 0.434; H -1.377 -2.039 -1.003; O 2.085 1.543 2.588; H 1.903 2.355 3.085; H 1.853 1.750 1.644; O 1.388 -3.530 1.379; H 0.933 -4.121 0.735; H 1.500 -2.675 0.896; O 0.640 -3.907 -2.863; H 0.885 -4.435 -3.638; H 1.412 -3.296 -2.682; O 2.254 0.330 -3.391; H 2.004 0.316 -4.327; H 1.394 0.241 -2.887; O 1.878 2.947 -2.313; H 2.159 2.134 -2.783; H 0.919 3.007 -2.510; O -1.439 -2.194 -2.697; H -2.237 -2.423 -3.196; H -0.758 -2.886 -2.900; O -3.532 0.392 1.921; H -2.899 0.675 1.206; H -4.414 0.621 1.591; O -2.843 -2.204 1.826; H -3.219 -1.285 1.913; H -3.593 -2.796 1.666; O -0.376 -2.410 3.133; H -1.282 -2.527 2.777; H 0.217 -2.922 2.525; O 2.607 -2.223 -2.190; H 2.622 -1.431 -2.768; H 2.245 -1.863 -1.339; O 0.099 -5.175 -0.471; H -0.858 -5.089 -0.344; H 0.273 -4.762 -1.351; O -0.930 2.565 -2.519; H -1.437 2.599 -3.343; H -0.630 1.621 -2.428"}], "notes_on_the_results": {"doubts": ["[RuO(OH)₄]: In a cluster with outer waters: It has an imaginary wavenumber of 113i cm⁻¹, which was counted as real, so it may not be a minimum."]}, "run_times": ["a search by a learned potential (OrbMol-v2, with a cheap continuum), with single points by B3LYP-D4 in C-PCM water in PySCF, 5 runs (3 to 18 atoms): 18 to 160 s each on 8 vCPUs (AMD EPYC).", "relaxation of the likeliest forms by B3LYP-D4 in C-PCM water, in PySCF, 7 runs (10 to 15 atoms): 38 to 1,032 s each on 8 vCPUs (AMD EPYC, Intel Xeon).", "a search by a learned potential (OrbMol-v2, with a cheap continuum), with single points and forces by B3LYP-D4 in C-PCM water in PySCF, 6 runs (13 to 15 atoms): 103 to 209 s each on 8 vCPUs (AMD EPYC, Intel Xeon).", "relaxation of the likeliest forms by B3LYP-D4 in C-PCM water, in PySCF, 3 runs (3 to 12 atoms): 17 to 259 s each on 4 vCPUs (AMD EPYC, Intel Xeon).", "vibrations by B3LYP-D4 in C-PCM water, in PySCF, 5 runs (2 to 12 atoms): 5 to 330 s each on 4 vCPUs (AMD EPYC).", "def2-TZVPD single points in PySCF, in four functionals in SMD water, and in ωB97M-V also in C-PCM and a vacuum, 17 runs (2 to 15 atoms): 5 to 505 s each on 4 vCPUs (AMD EPYC, Intel Xeon).", "a search for forms with more bound waters by a learned potential (OrbMol-v2, with a cheap continuum), with single points by B3LYP-D4 in C-PCM water in PySCF (13 atoms): 35 s on 8 vCPUs (Intel Xeon).", "a search of outer waters by a learned potential (OrbMol-v2, with a cheap continuum), 10 runs (46 to 51 atoms): 419 to 1,074 s each on 32 vCPUs (AMD EPYC, Intel Xeon).", "relaxation with outer waters by B3LYP-D4 in C-PCM water, in PySCF, 16 runs (46 to 51 atoms): 502 to 1,584 s each on 16 vCPUs (AMD EPYC, Intel Xeon).", "a search of outer waters by a learned potential (OrbMol-v2, with a cheap continuum), with a closed-shell stand-in for the centre, 6 runs (46 atoms): 616 to 1,390 s each on 32 vCPUs (AMD EPYC, Intel Xeon).", "def2-TZVPD single points in PySCF, in three functionals in SMD water, 10 runs (46 to 51 atoms): 940 to 1,621 s each on 16 vCPUs (AMD EPYC, Intel Xeon).", "vibrations with outer waters by B3LYP-D4 in C-PCM water, in PySCF, 12 runs (46 to 51 atoms): 1,044 to 1,876 s each on 32 vCPUs (AMD EPYC, Intel Xeon).", "vibrations by B3LYP-D4 in C-PCM water, in PySCF, 2 runs (15 atoms): 199 to 290 s each on 16 vCPUs (AMD EPYC).", "relaxation by B3LYP-D4 in C-PCM water, in PySCF (2 atoms): 17 s on 4 vCPUs (AMD EPYC)."]}